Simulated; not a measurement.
{"formula": "Sr4TeSe3", "space_group": "P2/c", "property": "band gap under pressure", "method": {"name": "r²SCAN+rVV10, from cells of slightly less and more volume with the shape and atoms relaxed, at 0 K", "program": "dft", "known_error": "In our tests of r²SCAN on nine mostly stiff crystals without moments, the gap's dE/d ln V was on average 1.0 eV from the measured one and its dE/dP 7 meV per GPa, though a soft crystal's error per GPa can be many times that."}, "notes": ["The slopes leave out spin–orbit coupling, which can change them.", "The remaining notes are on the crystal's structure and ground state.", "The gap in r²SCAN+rVV10 is typically 20 to 30% too narrow, by our tests.", "With spin–orbit coupling a gap in r²SCAN+rVV10 is usually too narrow, so it needn't be nearer the real one than the gap without."], "values": {"gap_slope_with_pressure_meV_per_GPa": -53.4, "gap_slope_with_log_volume_eV": 2.33, "least_direct_gap_slope_with_log_volume_eV": 2.33, "hydrostatic_bulk_modulus_GPa": 43.7}, "structure": {"cell": {"a": 7.779, "b": 8.989, "c": 7.776, "beta": 109.5}, "sites": [["Sr", "4g", 0.2522, 0.1184, 0.0073], ["Sr", "4g", 0.2626, 0.3679, 0.4981], ["Te", "2e", 0, 0.6256, 0.25], ["Se", "2e", 0, 0.1233, 0.25], ["Se", "2f", 0.5, 0.3731, 0.25], ["Se", "2f", 0.5, 0.8769, 0.25]], "relaxed_in": "r²SCAN+rVV10", "starting_structure": "a calculated one from the Alexandria database"}, "ground_state": {"method": "r²SCAN+rVV10", "program": "dft", "energy_above_hull_meV_per_atom": 17, "band_gap_eV": 2.35, "band_gap_with_spin_orbit_eV": 2.18, "magnetic_order": "none"}, "notes_on_the_results": {"notes": ["With 2% less and more volume (steps of 0.02 in ln V), and the shape and atoms relaxed, the pressure changes by +0.91 and −0.84 GPa, which is a bulk modulus of 43.7 GPa. Each 1% of volume changes a by 0.33%, b by 0.34% and c by 0.33%, and the angles too.", "The r²SCAN+rVV10 gap changes by −48 meV when squeezed and by +45 meV when stretched, so dE/d ln V is 2.33 eV and dE/dP is −53.4 meV per GPa.", "The gap stays direct, so the least direct gap has nearly the same slope."]}, "run_times": {"this_property": ["r²SCAN+rVV10 relaxation in a fixed cell, 7 runs (16 atoms, 72 k-points): from 14 s (1 step) to 24 s (3 steps) on 16 vCPUs (AMD EPYC), summing to 2.2 min.", "r²SCAN+rVV10 single point with band energies, 3 runs (16 atoms, bands at 32 k-points): from 11 s (20 k-points) to 16 s (16 k-points) on 16 vCPUs (AMD EPYC), summing to 40 s.", "Together these used 46 vCPU-minutes."]}}